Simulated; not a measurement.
{"formula": "GaIr2O6", "space_group": "P321", "property": "Bader charges", "method": {"name": "r²SCAN, with Bader's analysis of the density", "program": "our DFT code", "known_error": "In our tests on over 100 crystals, our DFT code's and VASP's mean charges of an element differed by 0.01 e in the median, and by about 0.3 e at most, in perchlorates, where our DFT code's match a calculation with all the electrons."}, "notes": ["A Bader charge is not an oxidation state: in a salt it's usually smaller, and in an alloy it also counts how the atoms share the space.", "Our own script averages the atoms' charges, and gives any maximum of the density on a bond between two like atoms of a non-metal or metalloid to those atoms.", "Electrons between the atoms, as in an electride, count as an atom's unless the density has a maximum there.", "The values leave out spin–orbit coupling.", "The remaining notes are on the crystal's structure and ground state.", "Without a U, r²SCAN can turn an insulating oxide or halide with moments into a metal.", "The magnetic orders were compared without spin–orbit coupling, which is strong on Ir, and can change which is lowest.", "r²SCAN can give a metal moments that are too large, or that the real one lacks, and can choose the wrong order."], "caution": "The crystal's structure or ground state is in some doubt; see the notes after the results.", "structure": {"cell": {"a": 8.649, "c": 4.251}, "sites": [["Ga", "1a", 0, 0, 0], ["Ga", "2d", "1/3", "2/3", 0.4941], ["Ir", "3e", 0.3465, 0, 0], ["Ir", "3f", 0.6804, 0, 0.5], ["O", "6g", 0.103, 0.221, 0.2366], ["O", "6g", 0.1133, 0.572, 0.2524], ["O", "6g", 0.2164, 0.4465, 0.7359]], "relaxed_in": "r²SCAN", "starting_structure": "a calculated one from the Alexandria database"}, "values": {"mean_charges_e": {"Ga": 2.03, "Ir": 1.95, "O": -0.99}, "mean_basin_volumes_Å3": {"Ga": 6.6, "Ir": 11.8, "O": 10.3}}, "ground_state": {"method": "r²SCAN", "program": "our DFT code", "energy_above_hull_meV_per_atom": 72, "magnetic_order": "antiferromagnetic", "kind_of_order_is_decided_in_this_method": false}, "notes_on_the_results": {"notes": ["The remaining notes are on the crystal's structure and ground state.", "The magnetic order is undecided, since the lowest states are too close to rank with confidence.", "Spin–orbit coupling takes the ground state's largest spin moment from 0.54 to 0.32 μB."]}, "run_times": {"this_property": ["Our DFT code, r²SCAN single point with Bader charges (54 atoms, 180 k-points, spin-polarised): 12 min on 16 vCPUs (AMD EPYC)."]}}